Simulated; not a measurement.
{"formula": "KSr2LaTe4", "space_group": "P2/m", "property": "refractive index and optical absorption", "method": {"name": "r²SCAN+rVV10 by independent particles, moved to HSE06's gap, without excitons, local fields, phonons or spin–orbit coupling", "program": "dft", "known_error": "In our tests on 54 crystals with direct gaps over 1.2 eV, it missed the refractive index measured below the gap by 3% on average, while Abbe numbers were about a quarter too high, and absorption near the edge was often only half the measured."}, "notes": ["If p, d or f levels of Te form a band edge, spin–orbit coupling mixes them, which can brighten a weak or forbidden transition, though not one that parity forbids. r²SCAN+rVV10 misplaces the f levels of La, so the transitions from or to them are unreliable.", "The onsets share the error of HSE06's gap. In our tests on 150 semiconductors to which it gave 1 to 4 eV, HSE06 missed the measured gap by 0.3 eV on average, and was up to about 1 eV too narrow in ionic ones.", "The remaining notes are on the crystal's structure and ground state.", "The gap in r²SCAN+rVV10 is typically 20 to 30% too narrow, by our tests.", "With spin–orbit coupling a gap in r²SCAN+rVV10 is usually too narrow, so it needn't be nearer the real one than the gap without."], "caution": "Some of these results are doubtful; see the notes after them.", "values": {"refractive_index_at_long_wavelengths": 2.44, "electronic_permittivity": 5.98, "refractive_index_at_589_nm": 2.73, "refractive_index_at_589_nm_by_polarisation": {"at 41° from c": 2.65, "along b": 2.71, "at 22° from a": 2.82}, "birefringence_at_long_wavelengths": 0.101, "birefringence_at_589_nm": 0.164, "abbe_number": null, "onset_of_direct_absorption_at_1_per_μm_eV": 2.65, "onset_above_band_gap_eV": 1.0, "onset_of_direct_absorption_at_10_per_μm_eV": 2.77, "direct_absorption_at_589_nm_per_μm": 0.033, "efficiency_of_an_ideal_solar_cell_0.5_μm_thick_by_direct_absorption_percent": 6.5}, "structure": {"cell": {"a": 8.097, "b": 4.718, "c": 8.2, "beta": 108.72}, "sites": [["K", "1a", 0, 0, 0], ["Sr", "1e", 0.5, 0.5, 0], ["Sr", "1g", 0.5, 0, 0.5], ["La", "1f", 0, 0.5, 0.5], ["Te", "2m", 0.2447, 0, 0.7392], ["Te", "2n", 0.2529, 0.5, 0.2653]], "relaxed_in": "r²SCAN+rVV10", "starting_structure": "a calculated one from the Alexandria database"}, "ground_state": {"method": "r²SCAN+rVV10", "program": "dft", "energy_above_hull_meV_per_atom": 44, "magnetic_order": "none"}, "notes_on_the_results": {"notes": ["Every transition is moved up by 0.31 eV, which makes the least direct gap 1.65 eV, as in HSE06. That is also its band gap.", "The transition across r²SCAN+rVV10's least direct gap, at Γ, is forbidden or nearly so: its Kane energy 2|p|²/m is under 0.01 eV. The first transition at that point whose mean Kane energy is 1 eV or more lies 1.02 eV higher.", "Direct absorption that is under 1 per μm, but can still matter in a thick piece, begins at the least direct gap of 1.65 eV.", "The polarisations' onsets lie close together: their spread, from where one reaches 1 per μm to where all do, is 0.08 eV.", "Up to 9 eV, the mean ε₂, smoothed by 0.1 eV, has peaks of 6.7 at 3.6 eV and 8.5 at 5.4 eV.", "Light of 589 nm lies above the direct gap, so the index there is the real part of a complex one, which we haven't tested and which can change fast with the wavelength. The mean index rises by 0.3746 from 656 to 486 nm, for an Abbe number of 4.6, which doesn't count, since the crystal absorbs at or near those wavelengths.", "Sunlight (AM1.5G) offers 24.1 mA/cm² above the band gap of 1.65 eV, of which a film 500 nm thick on a mirror, with no reflection at its front, absorbs 5.4. With only the radiative loss of a perfect absorber with that gap, a film's efficiency would be 6.5%.", "Spin–orbit coupling, which is left out, narrows the least direct gap by 0.28 eV, and may move the onsets by as much. The absorption at 589 nm could then be much stronger."]}, "run_times": {"this_property": ["HSE06 single point with band energies (8 atoms, 54 k-points, bands at 4 k-points): 24 s on 16 vCPUs (Intel Xeon).", "r²SCAN+rVV10 single point with independent-particle optics (8 atoms, 54 k-points, 125 bands, k·p interpolation between the k-points): 1.7 min on 4 vCPUs (Intel Xeon).", "r²SCAN+rVV10 single point with independent-particle optics (8 atoms, 54 k-points, 1 k-point for the optics, 37 empty bands): 45 s on 4 vCPUs (Intel Xeon).", "Together these used 16 vCPU-minutes."]}}